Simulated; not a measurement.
{"formula": "RuPt", "space_group": "R-3m", "property": "orbital make-up of the electronic states", "method": {"name": "r²SCAN, with Löwdin's projections of the states", "program": "our DFT code", "known_error": "In our tests on 61 crystals, our DFT code and VASP agreed within 0.05 eV on a centre and 1 point on a share nine times in ten, but another choice of orbitals often changes a share by 10 to 60% of itself, and typically moves a centre by 0.1 eV, or by 0.3 for an early metal's d and 0.7 for a metal's p."}, "notes": ["Our DFT code projects the states on free atoms' orbitals, made orthogonal by Löwdin's method, and our own script averages over energy, so counts and shares are approximate.", "A shell's centre is the mean energy of the middle 80% of its filled states, over all its element's atoms, and its marks are the means around their 10% and 90% points. Its count includes its share of the bonds, so a formally empty shell has one too.", "Energies are from the Fermi level, and states are counted down to −12 eV. A shell may have gaps between its marks, so its centre is a mean and needn't be a level. Weight in a distant band can pull a mark far out, and the centre too.", "Densities of states are of both spins, and are converged to about 5%, except beside narrow peaks and in dips. Those at the Fermi level are averaged over about 0.1 eV, so beside a steep edge they take in its tail.", "The rest of the states lies in shells that aren't named, such as most elements' outer s, or in no orbital, as between the atoms. Most metals' empty p shells aren't projected on, so their neighbours' counts and shares take in part of that weight.", "These states are calculated without spin–orbit coupling, which would split Pt 5d."], "caution": "The crystal's structure or ground state is in some doubt; see the notes after the results.", "values": {"filled_shells": {"Ru 4d": {"electrons_per_atom": 7.1, "centre_eV": -3.22, "lower_mark_eV": -5.8, "upper_mark_eV": -0.7}, "Pt 5d": {"electrons_per_atom": 8.9, "centre_eV": -3.71, "lower_mark_eV": -6.4, "upper_mark_eV": -1.0}}, "states_at_the_fermi_level_per_eV_per_atom": 0.86, "mean_states_per_eV_per_atom_in_ranges_from_the_fermi_level": {"−1.5 to 0 eV": 1.03, "−0.3 to 0 eV": 0.93, "0 to 0.3 eV": 0.97, "0 to 1.5 eV": 1.01}, "shares_at_the_fermi_level_percent": {"Ru 4d": 51, "Pt 5d": 41, "the rest": 8}, "states_at_the_fermi_level_per_eV_per_atom_of_its_element": {"Ru 4d": 0.89, "Pt 5d": 0.7}}, "structure": {"cell": {"a": 2.717, "c": 27.117}, "sites": [["Ru", "6c", 0, 0, 0.1292], ["Pt", "6c", 0, 0, 0.3778]], "relaxed_in": "r²SCAN", "starting_structure": "a calculated one from the Alexandria database"}, "ground_state": {"method": "r²SCAN", "program": "our DFT code", "energy_above_hull_meV_per_atom": 26, "magnetic_order": "none"}, "notes_on_the_results": {"notes": ["Within 1.5 eV of the Fermi level the density of states, per eV and atom and averaged over about 0.1 eV, is highest (1.44) at the lower end of that range. Within 1.5 eV of the Fermi level it is lowest (0.86) at the Fermi level.", "The remaining notes are on the crystal's structure and ground state.", "The crystal lies 26 meV per atom above another structure of this formula, one from Alexandria in space group P4/nmm."]}, "run_times": {"this_property": ["Our DFT code, r²SCAN single point with density of states (4 atoms, 15×15×15 k-mesh, 28×28×28 k-mesh for the density of states): 41 s on 16 vCPUs (Intel Xeon)."]}}